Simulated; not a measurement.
{"formula": "Li4RhSiO6", "space_group": "C2", "property": "electric field gradients and quadrupole couplings", "method": {"name": "r²SCAN", "program": "dft", "known_error": "In our tests on 74 crystals, none a known magnet or with a U, 83 quadrupole couplings lay typically 10% from the measured ones, but small ones can be far off, and in four salts with nearly degenerate d orbitals Fe's Mössbauer splittings were mostly 1.6 to 3 times too large."}, "notes": ["The gradients are for atoms at rest. Vzz is the tensor's principal value of largest size. A coupling is the size of eQVzz/h, for the isotope's tabulated quadrupole moment Q (Stone, IAEA, INDC(NDS)-0833, 2021). A site's number counts its element's sites in the structure's order.", "The gradients are those of the magnetic state, whose order, uneven filling of the orbitals or slight distortion can give a site a gradient or an asymmetry that the structure's symmetry forbids. Where it makes a site's atoms differ, the largest is given. An NQR line leaves out the hyperfine field of that order, which would split it.", "The remaining notes are on the crystal's structure and ground state.", "r²SCAN can choose the wrong magnetic order, or give one to a crystal that really has none."], "caution": "Some of these results are doubtful; see the notes after them.", "values": {"sites": {"Li1": {"Vzz_1e21_V_per_m2": 0.181, "asymmetry": 0.53, "Vzz_axis": "at 85° to its shortest bond (to O)", "isotope": "7Li", "quadrupole_coupling_size_MHz": 0.175, "highest_NQR_line_MHz": 0.091}, "Li2": {"Vzz_1e21_V_per_m2": 0.05, "asymmetry": 0.2, "Vzz_axis": "at 48° to its shortest bond (to O)", "isotope": "7Li", "quadrupole_coupling_size_MHz": 0.048, "highest_NQR_line_MHz": 0.024}, "Li3": {"Vzz_1e21_V_per_m2": -0.127, "asymmetry": 0.19, "Vzz_axis": "towards a neighbouring O", "isotope": "7Li", "quadrupole_coupling_size_MHz": 0.123, "highest_NQR_line_MHz": 0.062}, "Li4": {"Vzz_1e21_V_per_m2": -0.014, "asymmetry": 0.14, "Vzz_axis": "along a", "isotope": "7Li", "quadrupole_coupling_size_MHz": 0.014, "highest_NQR_line_MHz": 0.007}, "Rh": {"Vzz_1e21_V_per_m2": -17.6, "asymmetry": 0.33}, "Si": {"Vzz_1e21_V_per_m2": 0.62, "asymmetry": 0.24}, "O1": {"Vzz_1e21_V_per_m2": -8.19, "asymmetry": 0.69, "isotope": "17O", "quadrupole_coupling_size_MHz": 5.07, "highest_NQR_line_MHz": 1.41}, "O2": {"Vzz_1e21_V_per_m2": 6.4, "asymmetry": 0.44, "isotope": "17O", "quadrupole_coupling_size_MHz": 3.96, "highest_NQR_line_MHz": 1.15}, "O3": {"Vzz_1e21_V_per_m2": -8.27, "asymmetry": 0.86, "isotope": "17O", "quadrupole_coupling_size_MHz": 5.12, "highest_NQR_line_MHz": 1.39}}}, "structure": {"cell": {"a": 4.986, "b": 8.512, "c": 4.993, "beta": 110.18}, "sites": [["Li", "2a", 0, 0, 0], ["Li", "2a", 0, 0.3207, 0], ["Li", "2a", 0, 0.6649, 0], ["Li", "2b", 0, 0.1678, 0.5], ["Rh", "2b", 0, 0.8346, 0.5], ["Si", "2b", 0, 0.496, 0.5], ["O", "4c", 0.2166, 0.6492, 0.7206], ["O", "4c", 0.2235, 0.4898, 0.2819], ["O", "4c", 0.2299, 0.3504, 0.7239]], "relaxed_in": "r²SCAN", "starting_structure": "a calculated one from the Open Quantum Materials Database"}, "ground_state": {"method": "r²SCAN", "program": "dft", "energy_above_hull_meV_per_atom": 47, "magnetic_order": "ferromagnetic", "kind_of_order_is_decided_in_this_method": false}, "notes_on_the_results": {"notes": ["Where the asymmetry is near 1, Vzz's sign and axis say little.", "The remaining notes are on the crystal's structure and ground state.", "The magnetic order is undecided, since the lowest states are too close to rank with confidence.", "The gap depends on the order: in r²SCAN and on the same k-points, another state, with opposed spins and no net moment, has a gap of 0.27 eV.", "Without a U, the gap in r²SCAN of a compound with moments on an open d shell can be several times too narrow.", "The ground state leaves out spin–orbit coupling, which is strong on Rh, and can change or remove the moments, and with them the order and any gap."]}, "run_times": {"this_property": ["r²SCAN single point with electric field gradients, 2 runs (12 atoms, spin-polarised): 41 s (13×13×13 k-mesh) and 50 s (864 k-points) on 16 vCPUs."]}}